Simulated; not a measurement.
{"formula": "MnN2Cl2", "space_group": "C2/m", "property": "magnetic ground state among collinear orders", "method": {"name": "r²SCAN+rVV10", "program": "dft", "known_error": "On insulators without a U in our tests, it told rightly whether a magnet has a net moment or is an antiferromagnet in 124 of 135, missed measured ordered moments by 0.4 μB on average, and gave an order to 9 of 22 that really have none. Its competing phases and elements may have used any of our builds. Put on one zero, their energies agreed within 0.13 meV per atom in nine of ten, but about one magnetic run in fifty ended in another state."}, "notes": ["The moments are spins alone, and a site's is that within a sphere whose radius is about 0.4 of its atom's shortest bond.", "Without a U, the gap in r²SCAN+rVV10 of a compound with moments on an open d shell can be several times too narrow.", "The nearest spins form triangles, whose three spins can't all be opposed. So a non-collinear order, which this search leaves out, may be lower."], "caution": "Some of these results are doubtful; see the notes after them.", "structure": {"cell": {"a": 6.36, "b": 3.653, "c": 9.273, "beta": 96.99}, "sites": [["Mn", "2a", 0, 0, 0], ["N", "4i", 0.0502, 0, 0.4561], ["Cl", "4i", 0.3594, 0, 0.151]], "relaxed_in": "r²SCAN+rVV10", "starting_structure": "a calculated one from the Alexandria database"}, "values": {"magnetic_order": "antiferromagnetic", "kind_of_order_is_decided_in_this_method": true, "net_moment_μB_per_formula_unit": 0.0, "site_moments_μB": {"Mn": [4.44, -4.44], "Cl": [0.03, -0.03]}, "list_of_orders": [{"order": "the ground state's order (spins opposed in 2/3 of the Mn–Mn pairs at 3.67 Å, half at 6.35 Å, none at 6.38 Å and none at 9.25 Å)", "energy_meV_per_magnetic_atom": -3.0}, {"order": "spins opposed in 1/3 of the Mn–Mn pairs at 3.67 Å, half at 6.35 Å, all at 6.38 Å and all at 9.25 Å", "energy_meV_per_magnetic_atom": -2.0}, {"order": "spins opposed in 2/3 of the Mn–Mn pairs at 3.67 Å, half at 6.35 Å, all at 6.38 Å and none at 9.25 Å", "energy_meV_per_magnetic_atom": -1.9}, {"order": "spins opposed in 2/3 of the Mn–Mn pairs at 3.67 Å, half at 6.35 Å, all at 6.38 Å and all at 9.25 Å", "energy_meV_per_magnetic_atom": -1.9}, {"order": "parallel spins", "energy_meV_per_magnetic_atom": 0}]}, "ground_state": {"method": "r²SCAN+rVV10", "program": "dft", "energy_above_hull_meV_per_atom": 5}, "notes_on_the_results": {"notes": ["By their coarse meshes of k-points, the list's energies can be several meV off.", "Spins are opposed in 2/3 of the Mn–Mn pairs at 3.66 Å. The spins form (010) layers 1.8 Å apart, two up and two down.", "This is the lowest state found from 12 collinear starts. The list's distances and energies, per Mn, are from rougher runs with fewer k-points, on the structure relaxed from parallel spins. With the two compared states relaxed and with the full k-points, this state lies 3.4 meV per Mn below parallel spins. The list leaves out further states, from −1.8 up.", "In its magnetic order, a distortion shifts atoms by up to 0.01 Å, which is averaged out in the structure that is given."]}}